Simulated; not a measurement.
{"formula": "Tl3TaS4", "space_group": "I-43m", "property": "the band gap as a Kohn–Sham gap plus an explicit derivative discontinuity", "method": {"name": "the GLLB-SC potential, starting from the crystal as relaxed in r²SCAN+rVV10", "program": "GPAW 26.7.0", "run_in": "GLLB-SC", "in_general": "Kuisma and colleagues' potential (2010) models exact exchange, and jumps when an electron is added. It runs self-consistently on the ground state's structure, in any antiferromagnetic order, without spin–orbit coupling. Against measured gaps (Tran and Blaha's list, 2017), at measured cells, ours err by 0.35 eV without bias for 29 common s–p semiconductors. They average 0.8 eV too high for 19 wide-gap insulators, and 0.9 too low for four copper(I) compounds. GPAW gives the levels and the discontinuity, and our own scripts find the band edges. Any check in JDFTx uses pseudopotentials from an atomic solver of our own, since it can't read GPAW's files."}, "values": {"band_gap_in_GLLB-SC_in_eV": 4.25, "excess_of_the_least_direct_gap_over_the_band_gap_in_GLLB-SC_in_eV": 0}, "structure": {"cell": {"a": 7.652}, "sites": [["Tl", "6b", 0, 0.5, 0.5], ["Ta", "2a", 0, 0, 0], ["S", "8c", 0.1718, 0.1718, 0.1718]], "relaxed_in": "r²SCAN+rVV10", "starting_structure": "a measured one from the Crystallography Open Database"}, "notes_on_the_results": {"notes": ["Band gap in GLLB-SC, by GPAW, on the structure that r²SCAN+rVV10 gave: 4.25 eV, direct, at N.", "The Kohn–Sham levels lie 2.94 eV apart, and the derivative discontinuity raises the empty ones by 1.30 eV.", "Band gap in r²SCAN+rVV10 itself, by our DFT code in the ground state: 2.81 eV, indirect, from N to H."]}, "run_times": {"this_calculation": ["GPAW, GLLB-SC ground state and band-edge search (8 atoms, 4×4×4 k-mesh): 2.4 min on 16 vCPUs (AMD EPYC)."]}}